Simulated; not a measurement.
{"step": "Rh(CH2CHCH2)(CO)* → Rh(CH2CHCH2)* + CO*", "face": "Rh(111)", "about": "Part of a network of reactions for the thermal atomic layer deposition of Rh on itself. The slab was cut from the crystal at rev-vdW-DF2's lattice (a = 3.811 Å), and is 6.6 Å thick, with its lowest 50% of atoms held. In rev-vdW-DF2's tests of this slab with Cl, CO and an adatom, a finer k-mesh than the energies' moved an energy of adsorption by up to 0.01 eV (0.6%), a wider cell (where the site was the same) by 0.04 eV (2.1%), and more held layers by 0.06 eV (3.0%), where the percentages are of those energies' mean size. The clean slab has no moment in rev-vdW-DF2, but r²SCAN+rVV10 has a magnetic state that is 3 meV an atom lower, which isn't used.", "method": "Plane-wave PAW DFT in our DFT code. rev-vdW-DF2 made the structures and vibrations, from starts that learned potentials proposed, and r²SCAN+rVV10, optB88-vdW and RPBE are single points on those structures. optB88-vdW is close kin to rev-vdW-DF2, so their agreement shows little, and RPBE has no dispersion, so it binds large fragments too weakly. A star marks what is adsorbed. Each fragment is alone in its cell on a clean face, where a film that grows is crowded and rough. Energies are electronic, with no zero-point energy unless they say so. The slab is Rh64, with its lowest 32 atoms held, in a cell of 1.01 nm² by 25 Å, with a dipole correction. Its k-mesh is 2×2 shifted for structures and 3×3 shifted for energies, which are extrapolated from a Gaussian smearing of 0.2 eV. Each energy had a search for lower electronic states. rev-vdW-DF2's also tested for a magnet, and the other methods have spin only where it found one. Wavenumbers are with the slab held still, so by the reduced mass the stretch of a bond to one of its atoms is too low, by up to about half where that atom is much the lighter. Reactants and products are each at their lowest found, and apart, from runs that aren't among those timed here. Atoms count as bonded within 1.22 times the sum of their covalent radii plus 0.1 Å, and hollows of different stacking aren't told apart.", "search": "The learned potential PET-MAD began 18 scans and 40 guesses with the bonds half made, and refined the lowest, which it also tried at 24 other places. Another learned potential climbed from 32 copies of the lowest tops. DFT tried 4 of the lowest paths, and a lower one may exist. Moves between sites and conformers are taken to be faster than the step. One calculator jumped between all these structures, which is the likely cause of any warning on its trajectory's energy.", "known_errors": ["Against 15 barriers of small molecules on Ru, Rh, Ir and NiAl, derived from measurements (three are those of functionals that match molecular beams, one of them RPBE), the mean absolute error was 0.41 eV (46% of the mean size) in rev-vdW-DF2, 0.50 (55%) in r²SCAN+rVV10, 0.35 (39%) in optB88-vdW and 0.16 (18%) in RPBE. On average rev-vdW-DF2 put the 7 from the gas 0.56 eV (77%) too low, the 5 splittings on the surface 0.29 eV (31%) too low and the 3 recombinations 0.28 eV (22%) too high. In rev-vdW-DF2, 29 differences between them of over 0.2 eV (0.87 on average) were 58% off, and 86% had the right sign. So rev-vdW-DF2 missed our pass mark (0.2 eV and 25%, with differences under 50% off and 85% right in sign). RPBE met it. Trends between faces are barely tested. No measured case had a halogen, a precursor or a large ligand, or was on Mo or a silicide.", "In all 26 whole reactions that were checked against tabulated enthalpies (of metal halides, carbonyls and RuO₄), all four methods put the way from the gaseous precursor to the film too far uphill, by a mean 1.6 to 1.9 eV a molecule (47% to 57% of the mean size). Their spread doesn't show this error, and how it's shared among the steps is unknown.", "A random 162 steps were searched again on PET-MAD alone, about three times as hard and from another seed. In rev-vdW-DF2 its top was over 0.1 eV lower (about 14% of a typical barrier) in 24, and that much higher in 11. Only 10 of the lower ones were converged saddles that lead to the products, and those were at most 0.5 eV lower.", "As a test of the program alone, VASP made r²SCAN+rVV10 single points on the same structures for 1099 steps of smaller fragments without spin. Its barriers differed from our DFT code's by a mean 0.004 eV (0.6% of their mean size), and by at most 0.03."], "outcome": "The top is a saddle that was converged on DFT's forces, with a negative curvature along its mode. DFT relaxations from its two sides gave the structures before and after it. Those could stop at 0.05 eV/Å, so either may be a shelf and no true minimum.", "top_above_the_reactants_eV": {"rev-vdW-DF2": 0.19, "r²SCAN+rVV10": 0.2, "optB88-vdW": 0.2, "RPBE": 0.21, "range": "0.02 eV, 10% of their mean size (0.01 eV without RPBE)"}, "reaction_energy_eV": {"rev-vdW-DF2": 0.08, "r²SCAN+rVV10": 0.12, "optB88-vdW": 0.13, "RPBE": 0.06, "range": "0.07 eV, of values near zero (0.05 eV without RPBE)", "signs": "agree"}, "rates": {"about": "By transition-state theory, at kT/h over the highest in free energy of the top and the two sides, with no tunnelling, diffusion or count of equivalent paths. Where two fragments meet, a constant is per site, and is to be multiplied by both coverages. The adsorbate's atoms vibrate harmonically on a rigid slab, with imaginary modes and those under 50 cm⁻¹ raised to that, which understates the entropy of what is loosely bound.", "°C": [200, 300, 400], "forward": {"rev-vdW-DF2_zero_point_change_to_the_top_eV": -0.02, "rev-vdW-DF2_prefactor_over_the_top_at_300_°C_per_s": "2.6e+12", "log10_rate_constant_per_s": {"rev-vdW-DF2": [10.6, 11.0, 11.2], "r²SCAN+rVV10": [10.5, 10.9, 11.1], "optB88-vdW": [10.5, 10.9, 11.1], "RPBE": [10.4, 10.8, 11.1], "range": [0.2, 0.2, 0.1], "range_without_RPBE": [0.1, 0.1, 0.1]}}, "backward": {"rev-vdW-DF2_zero_point_change_to_the_top_eV": 0.0, "rev-vdW-DF2_prefactor_over_the_top_at_300_°C_per_s": "2.4e+12", "log10_rate_constant_per_s": {"rev-vdW-DF2": [11.2, 11.4, 11.6], "r²SCAN+rVV10": [11.5, 11.6, 11.7], "optB88-vdW": [11.6, 11.7, 11.8], "RPBE": [10.8, 11.1, 11.3], "range": [0.8, 0.6, 0.5], "range_without_RPBE": [0.4, 0.3, 0.2]}}}, "in_rev-vdW-DF2": {"apart": {"Rh(CH2CHCH2)(CO)*": "Rh to 3 Rh; C to 1 Rh", "Rh(CH2CHCH2)*": "Rh to 3 Rh", "CO*": "C to 3 Rh"}, "along_the_path": {"before": {"eV_against_the_top_on_the_structures_mesh": -0.12, "parting_Rh1–O11_Å": 2.39, "bonded": "Rh to 3 Rh; C to 3 Rh"}, "top": {"eV_against_the_top_on_the_structures_mesh": 0.0, "parting_Rh1–O11_Å": 3.15, "bonded": "Rh to 3 Rh; C to 2 Rh"}, "after": {"eV_against_the_top_on_the_structures_mesh": -0.11, "parting_Rh1–O11_Å": 4.03, "bonded": "Rh to 3 Rh; C to 3 Rh"}}, "at_the_top": {"bonds_to_the_slab_Å": {"Rh1–Rh(s)": [2.5, 2.57, 2.65], "C10–Rh(s)": [1.99, 2.0]}, "own_bonds_Å": {"Rh1–C2": 2.14, "Rh1–C5": 2.1, "C2–C5": 1.42, "Rh1–C7": 2.15, "C5–C7": 1.42, "C10–O11": 1.19}, "bader_charge_e": -0.06, "bader_charges_e": {"Rh1": 0.25, "C2": -0.09, "C5": -0.07, "C7": -0.09, "C10": 0.76, "O11": -1.09}, "work_function_eV": {"clean": 5.43, "with_it": 4.85}, "d_band_centre_of_the_bonded_atoms_when_clean_eV": -1.77, "largest_move_of_a_slab_atom_Å": 0.12, "wavenumbers_cm-1": "45i 45 56 81 97 114 146 178 295 347 349 365 366 393 516 724 728 893 910 912 934 1001 1182 1202 1371 1447 1461 1740 3021 3024 3051 3110 3112", "structure_Å": "Rh1 0.00 0.00 2.05; C2 -1.53 -0.47 3.47; H3 -1.60 -1.53 3.73; H4 -2.46 -0.03 3.08; C5 -0.53 0.34 4.06; H6 0.20 -0.10 4.75; C7 -0.28 1.60 3.45; H8 0.62 2.16 3.71; H9 -1.11 2.20 3.05; C10 1.22 -2.93 1.56; O11 1.21 -2.82 2.74; Rh(s) -1.52 -0.79 0.03; Rh(s) 1.23 -0.78 0.01; Rh(s) -0.15 1.57 0.02; Rh(s) -0.16 -3.14 0.12; Rh(s) 2.58 -3.15 0.11"}}, "run_times": ["a search for a fragment's poses with the learned potential PET-MAD (75 atoms): 984 s on 16 vCPUs (AMD EPYC).", "a search for a step's saddles with the learned potential PET-MAD (75 atoms): 668 s on 16 vCPUs (AMD EPYC).", "rev-vdW-DF2 search for a saddle and its ends in our DFT code, with the learned potential PET-MAD choosing the steps, 2 runs (75 atoms): 464 to 1,205 s each on 16 vCPUs (AMD EPYC).", "rev-vdW-DF2 relaxation of a slab in our DFT code (64 atoms): 27 s on 16 vCPUs (AMD EPYC).", "rev-vdW-DF2 single point on a slab in our DFT code, with a search for lower electronic states, 3 runs (64 to 75 atoms): 18 to 377 s each on 16 vCPUs (AMD EPYC).", "r²SCAN+rVV10 single point on a slab in our DFT code, with a search for lower electronic states, 2 runs (64 to 75 atoms): 101 to 156 s each on 16 vCPUs (AMD EPYC).", "optB88-vdW single point on a slab in our DFT code, with a search for lower electronic states, 2 runs (64 to 75 atoms): 40 to 56 s each on 16 vCPUs (AMD EPYC).", "RPBE single point on a slab in our DFT code, with a search for lower electronic states, 2 runs (64 to 75 atoms): 29 to 55 s each on 16 vCPUs (AMD EPYC).", "searches for saddles and their ends with a learned potential, and not DFT (75 atoms): 27 s on one shared H100.", "rev-vdW-DF2 force constants of an adsorbate by finite differences in our DFT code, 2 runs (75 atoms): 595 to 645 s each on 16 vCPUs (AMD EPYC)."]}